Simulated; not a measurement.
{"formula": "AgZn2F5", "space_group": "Cmcm", "property": "Seebeck coefficient against doping and temperature", "of": {"carriers": "electrons"}, "method": {"name": "Boltzmann equation at a constant relaxation time, on HSE06's bands with spin–orbit coupling, as our own script fitted them to its levels and r²SCAN's", "program": "The DFT code and BoltzTraP2 26.3.1", "known_error": "In our only tests with gaps over 1 eV in r²SCAN, on three oxides and TiCoSb, whose gaps reach 2.2 eV, it fell short of all 14 measured coefficients, typically by a third. Our checks add no k-points between the lines that a note describes, so a value can occasionally be off by several times what they show, above all where many bands cross near an edge, as in a supercell."}, "notes": ["Each mass is that of one parabolic band with as many electrons and the same conductivity or Seebeck coefficient.", "The values without an axis are for grains of all orientations side by side.", "While one sign of carrier conducts, the coefficient depends on how the relaxation time changes with energy, and not on its length. The second set of values has scattering in proportion to the density of states, which in doped crystals missed measurements by more, nearly always falling short, and sometimes had the wrong sign.", "The highest power factor is sought among the dopings of 10¹⁷ to 10²¹ per cm³ that give the coefficient the carriers' own sign, and leave the Fermi level within 0.5 eV of the gap.", "Doping only moves the Fermi level in the static crystal's bands, which is crude at 10²¹ per cm³. Phonon drag and polarons are left out, and whether the crystal can be so doped or so heated isn't calculated.", "The remaining notes are on the crystal's structure and ground state.", "r²SCAN puts Cu's and Ag's filled d levels too high, so such a compound's gap is typically 1 to 2 eV too narrow, and can close."], "structure": {"cell": {"a": 3.978, "b": 10.273, "c": 10.075}, "sites": [["Ag", "4c", 0, 0.0649, 0.25], ["Zn", "8f", 0, 0.3576, 0.061], ["F", "4c", 0, 0.3036, 0.25], ["F", "8f", 0, 0.1742, 0.5335], ["F", "8f", 0, 0.4533, 0.6162]], "relaxed_in": "r²SCAN", "starting_structure": "a calculated one from the Alexandria database"}, "values": {"net_doping_per_cm3": [1e+18, 1e+19, 1e+20, 1e+21], "seebeck_coefficient_microvolt_per_K": {"300 K": [-398, -208, -65, null], "600 K": [-488, -292, -119, null], "900 K": [-541, -344, -160, null]}, "seebeck_coefficient_with_scattering_by_density_of_states_microvolt_per_K": {"300 K": [-355, -168, -43, null], "600 K": [-442, -248, -86, null], "900 K": [-494, -298, -121, null]}, "seebeck_coefficient_by_axis_microvolt_per_K": {"a": {"300 K": [null, -208, -65, null], "600 K": [-488, -292, -119, null], "900 K": [-541, -344, -161, null]}, "b": {"300 K": [-398, -208, -65, null], "600 K": [-488, -292, -119, null], "900 K": [-541, -344, -160, null]}, "c": {"300 K": [null, null, -65, null], "600 K": [null, null, -119, null], "900 K": [-541, -344, -160, null]}}, "conductivity_over_relaxation_time_1e18_per_ohm_m_s": {"300 K": [0.059, 0.59, 5.7, null], "600 K": [0.058, 0.58, 5.7, null], "900 K": [0.057, 0.57, 5.6, null]}, "conductivity_over_relaxation_time_by_axis_1e18_per_ohm_m_s": {"a": {"300 K": [null, 0.62, 6.1, null], "600 K": [0.061, 0.61, 6.0, null], "900 K": [0.06, 0.6, 5.9, null]}, "b": {"300 K": [0.055, 0.55, 5.3, null], "600 K": [0.054, 0.54, 5.3, null], "900 K": [0.053, 0.53, 5.2, null]}, "c": {"300 K": [null, null, 5.7, null], "600 K": [null, null, 5.7, null], "900 K": [0.057, 0.57, 5.6, null]}}, "fermi_level_above_the_conduction_band_bottom_eV": {"300 K": [-0.05, 0.02, 0.16, null], "600 K": [-0.16, -0.04, 0.15, null], "900 K": [-0.29, -0.11, 0.12, null]}, "conductivity_mass_in_electron_masses": {"300 K": [0.48, 0.48, 0.49, null], "600 K": [0.49, 0.49, 0.5, null], "900 K": [0.5, 0.5, 0.5, null]}, "seebeck_mass_in_electron_masses": {"300 K": [0.48, 0.48, 0.48, null], "600 K": [0.48, 0.48, 0.48, null], "900 K": [0.48, 0.48, 0.48, null]}, "highest_power_factor_over_relaxation_time_1e10_W_per_m_K2_s": {"300 K": 2.9, "600 K": 8.1, "900 K": 15}, "doping_at_that_power_factor_per_cm3": {"300 K": 3e+19, "600 K": 8e+19, "900 K": 2e+20}, "seebeck_coefficient_at_that_power_factor_microvolt_per_K": {"300 K": -130, "600 K": -131, "900 K": -132}, "gap_of_these_bands_eV": 3.37}, "ground_state": {"method": "r²SCAN", "program": "dft", "energy_above_hull_meV_per_atom": 34, "magnetic_order": "none"}, "notes_on_the_results": {"notes": ["The bands are r²SCAN's, corrected by a fit to HSE06's own levels at 41 k-points. Near the edges the fit misses a point that is left out of it by about 1 meV, on average.", "The bands have a gap of 3.37 eV, against a gap of 1.83 eV in r²SCAN with spin–orbit coupling.", "Within 0.3 eV of their bottom, the conduction bands have minima at Γ (one valley).", "The sums count the calculated bands' states within 1.2 eV of the band edges, with BoltzTraP2's limit on the Fermi function's argument (fd._FD_XMAX) set to 60. For the second set, our script finds the mean squared velocity at each energy in bins of 0.005 meV, on up to eight randomly shifted k-meshes.", "BoltzTraP2 interpolated the bands from 289 k-points that symmetry leaves distinct, and misses further points near the edges by about 1 meV. The crystal's lattice planes lie up to 10.1 Å apart, so each k-point near a band edge was put on a line of 12 across the zone, at right angles to those planes. As a check, the sums were repeated with lines of half as many, and with a Fourier series that is smoother from one line to the next, each time with other random shifts. That changes the given tables of Seebeck coefficients and conductivities by 5% or less, with a coefficient's size taken as at least 86 μV/K and at most 500. Any that it changes by over 5%, or doesn't give, is null, as is an axis's coefficient wherever its conductivity is. So is any mass or power factor that rests on one, or itself changes by over 10%, or whose best doping isn't settled.", "A Seebeck coefficient is also null where the Fermi level would lie over 0.5 eV beyond the gap, which wasn't calculated."]}, "run_times": {"this_property": ["r²SCAN+SOC single point with band energies, 4 runs (16 atoms, 48 k-points): from 11 s (bands at 11 k-points) to 32 s (bands at 82 k-points) on 16 vCPUs (AMD EPYC), summing to 83 s.", "Gaussian-process model of a hybrid's correction to the bands, 3 runs: 1 to 2 s each on 4 vCPUs (AMD EPYC), summing to 4 s.", "HSE06+SOC single point with band energies, 3 runs (16 atoms, 24 k-points, light settings): from 73 s (bands at 9 k-points) to 92 s (bands at 12 k-points) on 16 vCPUs (AMD EPYC), summing to 4.2 min.", "r²SCAN+SOC single point with band energies, 2 runs (16 atoms, 48 k-points, bands at 87 k-points): 51 to 66 s each on 16 vCPUs (Intel Xeon).", "BoltzTraP2, band interpolation and Boltzmann transport, 3 runs (16 atoms, 8 bands): from 10 s (192 irreducible k-points) to 16 s (289 irreducible k-points) on 4 vCPUs (AMD EPYC), summing to 37 s.", "BoltzTraP2, band interpolation and search for valleys (16 atoms, 8 bands, 121 irreducible k-points): 2 s on 4 vCPUs (AMD EPYC).", "Together these used 2.1 vCPU-hours."]}}